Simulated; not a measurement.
{"material": "MnPd₃ on ZnO(000-1)", "family": "contacts to zinc oxide and gallium oxide", "design": {"semiconductor": "ZnO", "face": "(000-1)", "contact": "MnPd3"}, "method": "Our DFT code. The contact is strained by up to 7% to fit the semiconductor's face, in up to eight orientations. For each, the learned potential PET-MAD searches where the two crystals end and how their outer atoms lie. Cells are ranked by its interface energy plus its energy for straining 1 nm of the contact. The lowest four, of those within 0.4 J/m² of the lowest, are relaxed in r²SCAN with PAW at 480 eV. Each alternates semiconductor and contact, with no vacuum and two interfaces, which are searched separately. Unless the face is polar, its barrier is the mean of the two. The electrostatic potential in the semiconductor's middle places the bulk's HSE06 band edges against r²SCAN's Fermi level, and the result is the mean over the cells. A cell's k-mesh is shifted to leave out the zone's centre and its other high-symmetry points, so that r²SCAN's narrow gap holds the Fermi level back less. VASP supplied the edges' small steps from the k-mesh to the true extrema, and the valence edge's rise by spin–orbit coupling.", "check_against_measurements": {"summary": "This method failed its comparison with measurements on such contacts. Against published electron barriers of 28 contacts on ZnO and β-Ga₂O₃, it was 0.57 eV off (root mean square), and 0.28 eV too low on average. The difference between two contacts was 0.75 eV off, which is worse than the 0.25 eV of predicting none, as it makes barriers vary with the metal far more than measured ones do. Compounds and interface energies are unchecked. That comparison came before the search was made to favour stoichiometric faces, and a rerun of most of its cases was still worse than predicting none. The calculated gaps of ZnO and β-Ga₂O₃ are only 2.50 and 4.19 eV, against a measured 3.35 (as quoted in Allen's thesis, University of Canterbury, 2008) and 4.88 (as quoted by Mock et al., Physical Review B 96, 245205, 2017), so hole barriers are probably too low. So these values are this method's, and aren't known to be a real contact's.", "properties": {}}, "no_result": "1 of its 1 cells gave no result, as their electrons didn't reach self-consistency, their distances or energies were impossible, or their runs were lost.", "run_times": ["structure search with the learned potential PET-MAD (140 atoms): 920 s on 16 vCPUs (AMD EPYC)."]}